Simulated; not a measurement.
{"formula": "LiAsF6·H2O", "space_group": "Imma", "property": "lattice thermal conductivity", "of": {"temperature_K": 300}, "method": {"name": "the phonons' Boltzmann equation with three-phonon, four-phonon and isotope scattering, and wave-like tunnelling between branches, on forces from r²SCAN", "program": "The DFT code, phono3py 4.13 and FourPhonon 1.3, with our own scripts for the force constants", "known_error": "In our tests near 300 K, some in PBEsol, crystals that were too anharmonic for this method or had imaginary modes came out at 0.3 to 4 times the measured value."}, "notes": ["An element's sites are numbered in the order in which the structure lists them.", "Wavevectors q are in the reciprocal axes of the conventional cell. After ≡ comes the shortest equivalent one.", "The remaining notes are on the crystal's structure and ground state.", "The gap of a halide in r²SCAN is typically 25 to 35% too narrow, by our tests."], "caution": "Some of these results are doubtful; see the notes after them.", "structure": {"cell": {"a": 7.406, "b": 10.491, "c": 6.13}, "sites": [["Li", "4c", 0.25, 0.25, 0.25], ["H", "8h", 0, 0.1766, 0.5142], ["As", "4a", 0, 0, 0], ["O", "4e", 0, 0.25, 0.418], ["F", "8h", 0, 0.0293, 0.7221], ["F", "16j", 0.1663, 0.1157, 0.035]], "relaxed_in": "r²SCAN", "starting_structure": "a measured one from the Crystallography Open Database"}, "values": {"conductivity_W_per_m_K": null}, "ground_state": {"method": "r²SCAN", "program": "dft", "energy_above_hull_meV_per_atom": 0, "magnetic_order": "none"}, "notes_on_the_results": {"notes": ["The conductivity isn't settled, since the calculation gives its phonons a mean width of 18.4% of their frequencies, counting none as over 100%, which is too wide for the method, whose limit is 8%. That width may be the method's error, since the crystal has stiff bonds, with phonons up to 3750 cm⁻¹, and where such bonds swing, as in a molecular ion, this method can overstate four-phonon scattering. Without four-phonon scattering, whose calculated rates are unsure once they are so high, the mean width would be 3.5%. The fitted force constants give no imaginary phonon.", "The solution itself came to 1.11 W/(m K), as a mean over directions. That and the figures below may be far off, and count as no values. In our tests, crystals that were too anharmonic mostly came out at 0.4 to 0.9 times their measured conductivities, but CuI at 4 times. The force constants were fitted to the forces in 64 randomly displaced supercells, with Born charges found by perturbation theory with r²SCAN.", "By direction, the solution came to 0.86 W/(m K) along a, 1.53 along b and 0.94 along c.", "The heat capacity is 2.66 MJ/(m³ K). In displacements as large as classical thermal motion's, the cubic forces are 17% of the harmonic ones. The strongest bonds set that figure, which says little of a loosely held atom. Over all the modes, most of which carry little heat, the phonons' widths are on average 18.4% of their frequencies, and would be 3.5% without four-phonon scattering. Four-phonon collisions make 43% of the scattering of those that carry the heat.", "Half of the heat is carried by phonons below 41 cm⁻¹, and nine tenths below 250, in a spectrum that reaches 3750 and whose widest gap runs from 1653 to 3676. Half is carried by free paths of over 5.8 nm, in modes that hold 0.61% of the heat capacity. Half is carried by phonons that are faster than 2.0 km/s, and half by those that live longer than 2.9 ps. These medians follow whichever modes still carry the heat, so more scattering can raise them.", "By frequency, in steps of 50 cm⁻¹ from zero, the shares of the heat are 65, 19, 2, 2, 2, 1, 3 and 2%, with 4% above 400. By branch, counted from the lowest at each wavevector, the first 6 carry 25, 28, 20, 4, 1 and 2%, and the other 60 together 19%.", "These are the 8 modes with the largest shares of the heat on this mesh of 350 wavevectors, each with its number of equivalent wavevectors, its frequency, speed and lifetime, and their joint share: branch 3 at q = (0, 1/5, 0), ×2, 29 cm⁻¹, 4.5 km/s, 8.3 ps, 5.6%; branch 1 at q = (0, 1/5, 1/7), ×4, 23 cm⁻¹, 2.1 km/s, 12 ps, 3.9%; branch 2 at q = (1/5, 1/5, 0), ×4, 28 cm⁻¹, 2.4 km/s, 6.1 ps, 3.0%; branch 3 at q = (0, 1/5, 1/7), ×4, 38 cm⁻¹, 3.6 km/s, 3.0 ps, 2.9%; branch 3 at q = (0, 0, 1/7), ×2, 25 cm⁻¹, 3.0 km/s, 7.0 ps, 2.8%; branch 2 at q = (0, 1/5, 0), ×2, 17 cm⁻¹, 2.6 km/s, 12 ps, 2.7%; branch 3 at q = (1/5, 1/5, 1/7), ×8, 49 cm⁻¹, 2.7 km/s, 2.4 ps, 2.5%; branch 1 at q = (1/5, 0, 0), ×2, 21 cm⁻¹, 2.2 km/s, 9.4 ps, 2.5%. The modes nearest Γ also stand for the longer waves that the mesh misses, so their shares, and those of the lowest frequencies, depend on the mesh. The four-phonon rates are sampled at random, so the lifetime and share of a mode that is scattered mostly that way can be far off.", "It would be 69% higher without four-phonon scattering, the same with one isotope of each element, and the same by relaxation times. Tunnelling between modes gives 64% of it, or 0.71 W/(m K), which is left out of the shares of the heat above. Our own correction for the longest sound waves, which phono3py's mesh samples poorly, gives 6% of the conductivity. In grains of 100 nm, whose walls scatter every phonon, it is 1.07 W/(m K), or 96% as much. That includes 0.71 W/(m K) of tunnelling, which was calculated again with the walls' scattering added to the modes' widths. Of the heat in those grains, tunnelling aside, half is carried below 43 cm⁻¹ and nine tenths below 296, and the lowest three branches carry 71%. With tunnelling, the conductivity within such a grain is 0.84 W/(m K) along a, 1.48 along b and 0.91 along c. Tunnelling isn't calculated again for the mean values without four-phonon scattering and with one isotope of each element, but is held at 0.71 W/(m K).", "By the fitted force constants, the lowest optical mode at Γ is 47 cm⁻¹, with 100% of its kinetic energy on F (78% on F2 and 22% on F1); and the lowest mode of the waves that double the cell, at the zone-boundary point q = (0, 0, 1) ≡ (0, 1, 0), is 39 cm⁻¹, with 62% of its kinetic energy on F (43% on F2 and 19% on F1) and 38% on As. Under 40 cm⁻¹ the fit can be off by tens of cm⁻¹, and can hide a weak instability. A mode can be low because its atoms are heavy, so these shares needn't show which atom is held most loosely.", "At 300 K its phonons are strongly damped. Heat then also shifts their frequencies, which is left out, and can change the value by a third or more. The widths and the four-phonon share may be too high, and the conductivity too low, since the crystal has stiff bonds, with phonons up to 3750 cm⁻¹, and where such bonds swing, as in a molecular ion, this method can overstate four-phonon scattering. Hydrogen's zero-point motion is large, and its effect on the force constants is left out. In our test, r²SCAN gave LiH 1.5 times its measured conductivity, and NaH 3 times a pressed pellet's.", "A separate calculation of its harmonic spectrum, by frozen waves, found no imaginary mode at its own wavevectors."]}, "run_times": {"this_property": ["Drawing of randomly displaced supercells: 3 s on 4 vCPUs (AMD EPYC).", "r²SCAN single point, 62 runs: from 7 s (66 atoms, 2×2×2 k-mesh) to 20 s (110 atoms, 2×2×2 k-mesh) on 16 vCPUs (AMD EPYC), summing to 11 min.", "r²SCAN single point, 6 runs: from 15 s (88 atoms, 2 k-points) to 16 s (66 atoms, 4 k-points) on 4 vCPUs (AMD EPYC), summing to 93 s.", "r²SCAN DFPT permittivity and Born charges with their ground state (22 atoms, 45 k-points, further k-points of its own for the field's response): 11 s on 16 vCPUs (AMD EPYC).", "phono3py and FourPhonon, phonon Boltzmann transport with three-phonon scattering and randomly sampled four-phonon processes, after a fit of force constants to given forces (22 atoms, 350 three-phonon q-points): 5.2 min on 16 vCPUs (AMD EPYC).", "Together these used 4.4 vCPU-hours."]}}